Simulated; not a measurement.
{"conductor": "NiSi (MnP type)", "space_group": "Pnma", "boundary": "(312) twin boundary", "disorientation_deg": 77, "series": ["The resistance of grain boundaries in NiSi (MnP type): twins by 180° about the boundary's normal", "The resistance of the (312) twin boundary in MnP type conductors"], "method": "Landauer transmission at zero bias between two semi-infinite perfect crystals, from plane-wave PAW DFT in our DFT code, in r²SCAN, PBEsol and LAK (the meta-GGA of Lebeda, Aschebrock and Kümmel), all on one structure. The junction's potential comes from a slab of 294 atoms, with about 15 Å or more of each crystal, k-points that span 57 Å or more, Fermi–Dirac occupations at 300 K and no search for lower electronic states. Each crystal's potential comes from a bulk run of its own. The plane waves fade out smoothly around 480 eV in r²SCAN, 360 eV in PBEsol and 570 eV in LAK. The conductance per area, G, is averaged over the electrons' energies at 300 K, with the atoms at rest, and is summed over 357 inequivalent k-points in r²SCAN, which the program refined. With G₁ and G₂ the perfect crystals' ballistic conductances, the specific resistance is 1/G − (1/G₁ + 1/G₂)/2, a formula that takes the arriving electrons' directions to be randomised. 1 fΩ m² is 10⁻¹⁵ Ω m². In r²SCAN, PBEsol and LAK we left out the program's second self-consistent run, at 300 K and on refined k-points.", "structure_found_by": "The clean boundary is flat, ordered and at 0 K. 5,988 trials on interatomic potentials, ranked by the learned potential PET-MAD, proposed its forms, at the crystal's own composition. r²SCAN relaxed the best in a periodic bicrystal, whose boundaries are about 13 Å apart, and this is the lowest that ended soundly, or the simplest that ties with it. It was then set between two perfect crystals at r²SCAN's lattice, which were held at the offset of that bicrystal's grains, and r²SCAN relaxed the 19 Å between them again, in a slab with about 7 Å or more of each.", "tests": "On 15 ordered grain boundaries in 11 conductors, 25 Å of each crystal in the slab changed the resistance by at most 0.5%. Relaxing a region about 10 Å thicker around each of those boundaries changed its resistance by at most 2%. As a second code, SIESTA with TBtrans repeated 200 of our smaller ordered boundaries in PBEsol, on the same structures and by the same formula. Of those, 95 had a guest, and 183 were drawn at random. It gave no result on 2 more. Our DFT code's whole resistance differed from SIESTA's by a median 1.3%, and by at most 20%.", "lab_check": "We found no usable measurement of the resistance of a boundary or fault in such a compound. On elemental metals' clean boundaries this method missed its lab check, as in earlier studies, since real polycrystals resisted up to several times as much.", "doubts": ["Some of these results are doubtful; see the notes after them."], "results": {"r²SCAN": {"specific_resistance_fOhm_m2": 2.43, "conductance_per_fOhm_m2": 0.2497, "perfect_crystal's_ballistic_conductance_per_fOhm_m2": 0.634, "percent_of_channels_reflected": 60.6, "program's_estimate_of_the_k_sum's_error_in_the_conductance_percent": 0.8}, "PBEsol": {"specific_resistance_fOhm_m2": 2.36, "conductance_per_fOhm_m2": 0.2554, "perfect_crystal's_ballistic_conductance_per_fOhm_m2": 0.641, "percent_of_channels_reflected": 60.2, "program's_estimate_of_the_k_sum's_error_in_the_conductance_percent": 0.8}, "LAK": {"specific_resistance_fOhm_m2": 2.49, "conductance_per_fOhm_m2": 0.2447, "perfect_crystal's_ballistic_conductance_per_fOhm_m2": 0.628, "percent_of_channels_reflected": 61.0, "program's_estimate_of_the_k_sum's_error_in_the_conductance_percent": 0.8}}, "range_across_methods_as_percent_of_their_mean": 5.6, "resistivity_that_one_such_boundary_across_a_line_every_10_nm_would_add_uOhm_cm": {"r²SCAN": 24.3, "PBEsol": 23.6, "LAK": 24.9}, "copper_calculated_likewise": {"boundary": "Σ5 (210)[001] symmetric tilt boundary", "specific_resistance_fOhm_m2": {"r²SCAN": 0.142, "PBEsol": 0.14, "LAK": 0.146}, "this_boundary's_over_that": {"r²SCAN": 17, "PBEsol": 17, "LAK": 17}}, "the_boundary": {"about": "In r²SCAN, for the clean boundary in the periodic bicrystal. A bond joins unlike atoms within 2.94 Å. An atom is disturbed if its neighbours lie, as a root mean square, over a tenth of the shortest bond from their places in either grain.", "lattice_constants_A": [5.111, 3.345, 5.569], "energy_J_m2": 1.097, "excess_volume_A3_per_A2": 0.09, "repeat's_area_A2": 71.4, "the_boundary's_plane_is": "no mirror or glide plane", "disturbed_atoms_per_nm2": 42.0, "net_bonds_missing_per_nm2": 2.8, "shortest_distances_A": {"bicrystal": {"Ni–Ni": 2.41, "Ni–Si": 2.2, "Si–Si": 2.51}, "bulk": {"Ni–Ni": 2.64, "Ni–Si": 2.26, "Si–Si": 2.65}}}, "its_electrons": {"method": "r²SCAN", "percent_reflected_at_0.15_eV_below_the_Fermi_level_at_it_and_0.15_eV_above": [63, 60, 59], "least_and_most_Bader_charge_e": {"between_the_crystals": {"Si": [0.39, 0.62], "Ni": [-0.7, -0.24]}, "in_the_lower_crystal": {"Si": 0.52, "Ni": -0.53}}}, "structure": {"repeat_in_the_plane_A": [[8.2657, 0.0, 0.0], [1.0452, 8.641, 0.0]], "lower_crystal": {"fills_the_heights_below_A": 3.578, "vectors_A": [[8.2657, 0.0, 0.0], [1.0452, 8.641, 0.0], [-1.3534, 2.7529, 1.3329]], "atoms_A": [["Ni", 2.954, -0.986, 3.113], ["Ni", 5.685, 1.773, 4.384], ["Ni", 6.807, 1.199, 6.709], ["Ni", 4.076, -1.56, 5.438], ["Si", 5.767, 0.847, 2.183], ["Si", 3.664, 0.602, 4.751], ["Si", 3.994, -0.634, 7.639], ["Si", 6.096, -0.389, 5.07]]}, "atoms_between_A": [["Si", 1.879, 8.388, 3.635], ["Si", 8.491, 5.493, 3.736], ["Ni", 2.295, 4.326, 4.056], ["Ni", 6.47, 4.33, 4.115], ["Ni", 5.687, 1.771, 4.381], ["Ni", 1.603, 1.765, 4.444], ["Si", 3.669, 0.598, 4.748], ["Si", 3.06, 6.348, 4.842], ["Si", 7.749, 2.503, 4.971], ["Si", 7.137, 8.242, 5.068], ["Ni", 0.939, 7.077, 5.371], ["Ni", 5.119, 7.075, 5.442], ["Ni", 4.314, 4.529, 5.739], ["Ni", 8.501, 4.517, 5.783], ["Si", 2.297, 3.358, 6.11], ["Si", 0.675, 0.452, 6.16], ["Si", 6.379, 5.238, 6.32], ["Si", 4.746, 2.368, 6.394], ["Ni", 6.814, 1.191, 6.683], ["Ni", 2.734, 1.192, 6.759], ["Ni", 2.985, 7.264, 7.048], ["Ni", 7.15, 7.25, 7.109], ["Si", 0.964, 6.092, 7.403], ["Si", 7.567, 3.209, 7.534], ["Si", 5.035, 7.995, 7.65], ["Si", 3.383, 5.119, 7.793], ["Ni", 5.427, 3.948, 8.049], ["Ni", 1.359, 3.952, 8.144], ["Ni", 0.62, 1.369, 8.326], ["Ni", 4.783, 1.378, 8.411], ["Si", 6.855, 0.183, 8.695], ["Si", 6.183, 5.961, 8.882], ["Si", 2.684, 2.157, 8.962], ["Si", 2.014, 7.835, 9.062], ["Ni", 8.282, 6.635, 9.427], ["Ni", 4.067, 6.724, 9.432], ["Ni", 7.454, 4.146, 9.733], ["Ni", 3.382, 4.188, 9.879], ["Si", 5.422, 2.975, 10.096], ["Si", 3.883, 0.091, 10.162], ["Si", 7.905, 1.947, 10.286], ["Si", 1.239, 4.814, 10.427], ["Ni", 1.769, 0.802, 10.593], ["Ni", 5.957, 0.792, 10.689], ["Ni", 6.047, 6.854, 11.028], ["Ni", 1.935, 6.888, 11.141], ["Si", 8.059, 7.572, 11.555], ["Si", 2.542, 2.787, 11.585], ["Si", 3.993, 5.875, 11.597], ["Si", 6.599, 4.653, 11.888], ["Ni", 8.603, 3.309, 12.045], ["Ni", 4.554, 3.642, 12.177], ["Ni", 8.141, 0.801, 12.267], ["Ni", 4.045, 1.11, 12.272], ["Si", 6.203, 2.111, 12.639], ["Si", 3.028, 8.611, 12.668], ["Si", 0.729, 5.282, 12.996], ["Ni", 4.78, 7.465, 13.36], ["Ni", 7.04, 6.437, 13.409], ["Ni", 2.586, 6.433, 13.556], ["Si", 4.996, 5.311, 13.854], ["Si", 1.176, 2.066, 13.905], ["Si", 8.894, 7.785, 13.917], ["Si", 5.334, 0.157, 14.099], ["Ni", 3.136, 1.106, 14.506], ["Ni", 7.291, 1.303, 14.542], ["Ni", 8.217, 3.72, 14.836], ["Ni", 3.991, 3.652, 14.896], ["Si", 1.969, 4.833, 15.128], ["Si", 3.544, 7.746, 15.327], ["Si", 6.1, 3.017, 15.46], ["Si", 7.778, 5.877, 15.502], ["Ni", 5.699, 7.036, 15.755], ["Ni", 1.515, 7.043, 15.909], ["Ni", 1.195, 0.971, 16.142], ["Ni", 5.275, 0.987, 16.205], ["Si", 3.222, 2.12, 16.514], ["Si", 4.902, 5.026, 16.547], ["Si", 7.408, 0.255, 16.706], ["Si", 0.83, 3.137, 16.84], ["Ni", 7.027, 4.318, 17.149], ["Ni", 2.848, 4.294, 17.211], ["Ni", 3.636, 6.82, 17.469], ["Ni", 7.712, 6.872, 17.526], ["Si", 5.643, 8.013, 17.798], ["Si", 6.24, 2.287, 17.941], ["Si", 1.567, 6.119, 18.074], ["Si", 2.158, 0.361, 18.151], ["Ni", 8.362, 1.541, 18.466], ["Ni", 4.181, 1.529, 18.537], ["Ni", 4.979, 4.121, 18.799], ["Ni", 0.801, 4.11, 18.876], ["Si", 7.002, 5.29, 19.177], ["Si", 8.648, 8.165, 19.263], ["Si", 2.926, 3.374, 19.395], ["Si", 4.572, 6.271, 19.496], ["Ni", 2.506, 7.435, 19.797], ["Ni", 6.582, 7.451, 19.849], ["Ni", 6.331, 1.355, 20.137], ["Ni", 2.151, 1.356, 20.194], ["Si", 8.35, 2.525, 20.502], ["Si", 1.736, 5.417, 20.608], ["Si", 4.27, 0.63, 20.735], ["Si", 5.922, 3.522, 20.819], ["Ni", 3.858, 4.682, 21.132], ["Ni", 7.939, 4.691, 21.193], ["Ni", 8.727, 7.246, 21.466], ["Ni", 4.55, 7.253, 21.529], ["Si", 2.482, 8.417, 21.839], ["Si", 3.086, 2.665, 21.937], ["Si", 6.669, 6.521, 22.061], ["Si", 7.273, 0.767, 22.158], ["Ni", 5.211, 1.939, 22.458], ["Ni", 1.026, 1.941, 22.523]], "upper_crystal": {"fills_the_heights_above_A": 22.664, "vectors_A": [[-8.2657, 0.0, 0.0], [-1.0452, -8.641, 0.0], [1.3534, -2.7529, 1.3329]], "atoms_A": [["Ni", 6.357, 9.627, 16.201], ["Ni", 3.626, 6.868, 17.472], ["Ni", 2.504, 7.442, 19.797], ["Ni", 5.235, 10.201, 18.526], ["Si", 3.544, 7.794, 15.271], ["Si", 5.647, 8.039, 17.839], ["Si", 5.317, 9.275, 20.727], ["Si", 3.215, 9.03, 18.158]]}}, "notes_on_the_results": {"doubts": ["Few or none of the search's random starts led straight to this form, so a lower one may well exist."]}, "run_times": ["r²SCAN relaxation between two leads, in our DFT code (198 atoms): 23 s on one H100.", "r²SCAN transmission in our DFT code (294 atoms): 320 s on one H100.", "PBEsol transmission in our DFT code (294 atoms): 321 s on one H100.", "LAK transmission in our DFT code (294 atoms): 354 s on one H100."]}